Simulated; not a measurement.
{"formula": "Pd2B", "space_group": "Pnnm", "property": "Raman spectrum", "method": {"name": "harmonic modes at Γ, from force constants by perturbation theory in r²SCAN", "program": "The DFT code, with our own scripts for the modes and their symmetries", "known_error": "In our tests on 8 metals, half of 23 measured Raman lines were met within 2.1%, but three were 13 to 15% off."}, "notes": ["The lines' areas aren't calculated.", "The k-points can move a metal's low modes far: in our tests a denser mesh raised one by half in one metal, and made a large imaginary one real in another."], "caution": "Some of these results are doubtful; see the notes after them.", "values": {"lines_allowed_by_symmetry": 6, "strongest_line_cm-1": null, "strongest_line_percent_of_area": null, "strongest_line_efficiency_1e-9_per_cm_per_sr": null, "total_efficiency_1e-9_per_cm_per_sr": null, "lines": [{"frequency_cm-1": 94, "symmetry": "Ag", "kinetic_energy_and_motion": "Pd 100%"}, {"frequency_cm-1": 140, "symmetry": "B2g", "kinetic_energy_and_motion": "Pd 100%"}, {"frequency_cm-1": 147, "symmetry": "B3g", "kinetic_energy_and_motion": "Pd 100%"}, {"frequency_cm-1": 149, "symmetry": "B1g", "kinetic_energy_and_motion": "Pd 100%"}, {"frequency_cm-1": 178, "symmetry": "Ag", "kinetic_energy_and_motion": "Pd 100%"}, {"frequency_cm-1": 246, "symmetry": "B1g", "kinetic_energy_and_motion": "Pd 100%"}], "optical_modes_by_where_symmetry_allows_them": {"Raman": "2Ag + 2B1g + B2g + B3g", "infrared": "B1u + 3B2u + 3B3u", "neither Raman nor infrared": "2Au"}}, "structure": {"cell": {"a": 4.701, "b": 5.147, "c": 3.145}, "sites": [["Pd", "4g", 0.2547, 0.3437, 0], ["B", "2a", 0, 0, 0]], "relaxed_in": "r²SCAN", "starting_structure": "a measured one from the Crystallography Open Database"}, "ground_state": {"method": "r²SCAN", "program": "dft", "energy_above_hull_meV_per_atom": 0, "magnetic_order": "none"}, "notes_on_the_results": {"notes": ["In r²SCAN the crystal has no gap, so any laser would be in resonance.", "A separate calculation of its harmonic spectrum, by frozen waves, found no imaginary mode at its own wavevectors."]}, "run_times": {"this_property": ["r²SCAN DFPT Γ-point phonons with their ground state (6 atoms, 1,152 k-points): 5.0 min on 16 vCPUs (AMD EPYC)."]}}